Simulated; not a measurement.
{"formula": "Ba3AuN", "space_group": "P2_1/m", "property": "orbital make-up of the electronic states", "method": {"name": "r²SCAN+rVV10, with Löwdin's projections of the states", "program": "our DFT code", "known_error": "In our tests on 61 crystals, our DFT code and VASP agreed within 0.05 eV on a centre and 1 point on a share nine times in ten, but another choice of orbitals often changes a share by 10 to 60% of itself, and typically moves a centre by 0.1 eV, or by 0.3 for an early metal's d and 0.7 for a metal's p."}, "notes": ["Our DFT code projects the states on free atoms' orbitals, made orthogonal by Löwdin's method, and our own script averages over energy, so counts and shares are approximate.", "A shell's centre is the mean energy of the middle 80% of its filled states, over all its element's atoms, and its marks are the means around their 10% and 90% points. Its count includes its share of the bonds, so a formally empty shell has one too.", "What a shell has below the lowest energy that is counted, as in the 2s bands of N, O and F, is left out, so its count can be short.", "Energies are from the Fermi level, and states are counted down to −12 eV, or −17 for Ba 5p. A shell may have gaps between its marks, so its centre is a mean and needn't be a level. Weight in a distant band can pull a mark far out, and the centre too.", "Densities of states are of both spins, and are converged to about 5%, except beside narrow peaks and in dips. Those at the Fermi level are averaged over about 0.1 eV, so beside a steep edge they take in its tail.", "The rest of the states lies in shells that aren't named, such as most elements' outer s, or in no orbital, as between the atoms. Most metals' empty p shells aren't projected on, so their neighbours' counts and shares take in part of that weight.", "The empty d shell of Ba is projected on for the shares, and not for the counts.", "The d shell of Ba is wide enough to take in part of the neighbours' states, so its weight at the Fermi level can be too high.", "These states are calculated without spin–orbit coupling, which would split Au 5d and Ba 5p."], "caution": "The crystal's structure or ground state is in some doubt; see the notes after the results.", "values": {"filled_shells": {"Ba 5p": {"electrons_per_atom": 6.0, "centre_eV": -13.84, "lower_mark_eV": -14.6, "upper_mark_eV": -12.7}, "Au 5d": {"electrons_per_atom": 9.9, "centre_eV": -4.52, "lower_mark_eV": -4.6, "upper_mark_eV": -4.4}, "N 2p": {"electrons_per_atom": 4.7, "centre_eV": -1.76, "lower_mark_eV": -2.3, "upper_mark_eV": -1.3}}, "states_at_the_fermi_level_per_eV_per_atom": 0.5, "mean_states_per_eV_per_atom_in_ranges_from_the_fermi_level": {"−1.5 to 0 eV": 0.39, "−0.3 to 0 eV": 0.52, "0 to 0.3 eV": 0.7, "0 to 1.5 eV": 0.81}, "shares_at_the_fermi_level_percent": {"Ba 5d": 61, "N 2p": 6, "Au 5d": 1, "the rest": 32}, "states_at_the_fermi_level_per_eV_per_atom_of_its_element": {"Ba 5d": 0.51, "Au 5d": 0.018, "N 2p": 0.16}}, "structure": {"cell": {"a": 7.382, "b": 5.713, "c": 8.964, "beta": 106.31}, "sites": [["Ba", "2e", -0.0195, 0.25, 0.1196], ["Ba", "2e", 0.3436, 0.25, 0.825], ["Ba", "2e", 0.7542, 0.25, 0.6045], ["Au", "2e", 0.4573, 0.25, 0.2362], ["N", "2e", 0.0207, 0.25, 0.8439]], "relaxed_in": "r²SCAN+rVV10", "starting_structure": "a calculated one from the Alexandria database"}, "ground_state": {"method": "r²SCAN+rVV10", "program": "our DFT code", "energy_above_hull_meV_per_atom": 88, "magnetic_order": "none"}, "notes_on_the_results": {"notes": ["Within 1.5 eV of the Fermi level the density of states, per eV and atom and averaged over about 0.1 eV, is highest (1.25) at the lower end of that range. Within 1.5 eV of the Fermi level it is lowest (0.079) at −0.95 eV.", "The remaining notes are on the crystal's structure and ground state.", "The crystal's relaxation moved far from the starting structure."]}, "run_times": {"this_property": ["Our DFT code, r²SCAN+rVV10 single point with density of states, 2 runs (10 atoms, 120 k-points, 960-point k-mesh for the density of states): 33 to 83 s each on 16 vCPUs.", "Of these, the runs added for the analysis of the shells (methods run: r²SCAN+rVV10) used 22 vCPU-minutes.", "Of these, the runs added for the analysis of the Fermi level (methods run: r²SCAN+rVV10) used 8.8 vCPU-minutes.", "A calculation may also rest on runs that weren't added for it."]}}